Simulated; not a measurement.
{"formula": "BaZn2(AsO4)2", "space_group": "R-3", "property": "phonon spectrum", "method": {"name": "harmonic phonons by finite displacements in r²SCAN", "program": "The DFT code for the forces and phonopy 4.13 for the interpolation, with our own scripts for the force constants and sums", "known_error": "In our tests of r²SCAN on insulators without moments, the highest optical frequency at Γ, without any longitudinal shift, was typically 1.3% from the measured one (91 crystals) and the entropy at 298 K 1.2% (62), with nine in ten within about 6 and 4%, but one soft polar mode was 30% too low."}, "notes": ["The force constants are from frozen waves at 4 distinct wavevectors, on a superlattice that is at least 10 Å across.", "The LO–TO splitting is from Born charges and ε∞ found by perturbation theory with r²SCAN.", "The optical frequencies at Γ are without the shift of the longitudinal modes.", "The sums over the modes are given whether or not the crystal survives to each temperature, and leave out anharmonicity and thermal expansion.", "An instability between the calculated wavevectors could be missed, as could a weak one to a uniform strain.", "The Debye temperature is that of a Debye spectrum with the same mean frequency, and can lie far from the usual one, which rests on the sound waves.", "The dispersion's lines are in the reciprocal axes of the conventional cell, and run from Γ up to the wave that doubles the primitive cell. A point with * is interpolated, which is least sure for the lowest branches, and can make a real mode imaginary. At ζ = 0 the longitudinal modes have their shift for that direction.", "Wavevectors q are in the reciprocal axes of the conventional cell.", "The remaining notes are on the crystal's structure and ground state.", "The gap in r²SCAN is typically 20 to 30% too narrow, by our tests."], "structure": {"cell": {"a": 5.017, "c": 23.464}, "sites": [["Ba", "3a", 0, 0, 0], ["Zn", "6c", 0, 0, 0.1715], ["As", "6c", 0, 0, 0.4252], ["O", "6c", 0, 0, 0.3544], ["O", "18f", -0.0034, 0.3466, 0.7815]], "relaxed_in": "r²SCAN", "starting_structure": "a calculated one from the Open Quantum Materials Database"}, "values": {"has_imaginary_modes": false, "highest_frequency_cm-1": 908, "optical_frequencies_at_gamma_cm-1": [76, 76, 83, 114, 137, 137, 156, 156, 170, 170, 197, 201, 201, 230, 230, 239, 345, 345, 349, 361, 375, 375, 410, 425, 425, 429, 429, 441, 735, 735, 762, 762, 772, 811, 865, 904], "highest_longitudinal_frequency_at_gamma_cm-1": 908, "frequencies_at_zone_boundary_cm-1": {"q = (0, 0, 3/2)": [51, 51, 54, 55, 55, 97, 116, 116, 116, 158, 158, 197, 197, 202, 212, 212, 214, 214, 245, 330, 330, 360, 386, 386, 404, 426, 426, 426, 426, 428, 441, 736, 736, 762, 762, 800, 811, 903, 908], "q = (0, 1/2, 1)": [60, 65, 80, 95, 100, 116, 129, 139, 140, 152, 155, 183, 185, 187, 211, 215, 226, 235, 239, 286, 334, 339, 355, 368, 385, 394, 423, 444, 451, 452, 468, 753, 757, 764, 789, 789, 833, 871, 874], "q = (1/2, 0, 1/2)": [60, 65, 80, 85, 92, 120, 121, 129, 158, 161, 168, 182, 191, 192, 193, 206, 225, 240, 242, 284, 332, 338, 351, 367, 389, 397, 423, 449, 453, 457, 458, 753, 757, 764, 786, 790, 836, 868, 876]}, "dispersion_cm-1": {"(ζ, 0, 0)": {"ζ = 0": [0, 0, 0, 76, 83, 83, 114, 137, 137, 156, 168, 170, 170, 197, 201, 230, 230, 239, 245, 345, 345, 349, 361, 375, 380, 410, 425, 429, 429, 441, 476, 735, 762, 762, 772, 811, 819, 865, 904], "ζ = 3/4*": [45, 60, 72, 79, 82, 110, 119, 129, 138, 162, 167, 177, 187, 192, 205, 219, 224, 230, 242, 320, 333, 342, 350, 381, 389, 392, 430, 434, 442, 448, 473, 741, 758, 763, 774, 795, 822, 883, 890], "ζ = 3/2": [60, 65, 80, 95, 100, 116, 129, 139, 140, 152, 155, 183, 185, 187, 211, 215, 226, 235, 239, 286, 334, 339, 355, 368, 385, 394, 423, 444, 451, 452, 468, 753, 757, 764, 789, 789, 833, 871, 874]}, "(ζ, ζ, 0)": {"ζ = 0": [0, 0, 0, 76, 83, 83, 114, 137, 137, 156, 168, 170, 170, 197, 201, 230, 230, 239, 245, 345, 345, 349, 361, 375, 380, 410, 425, 429, 429, 441, 476, 735, 762, 762, 772, 811, 819, 865, 904], "ζ = 1/3*": [59, 78, 79, 90, 95, 104, 123, 129, 139, 160, 170, 173, 188, 200, 204, 213, 220, 236, 246, 276, 332, 337, 358, 367, 387, 395, 422, 443, 450, 460, 464, 751, 752, 774, 791, 812, 812, 868, 873], "ζ = 1/2": [60, 65, 80, 95, 100, 116, 129, 139, 140, 152, 155, 183, 185, 187, 211, 215, 226, 235, 239, 286, 334, 339, 355, 368, 385, 394, 423, 444, 451, 452, 468, 753, 757, 764, 789, 789, 833, 871, 874]}, "(0, 0, ζ)": {"ζ = 0": [0, 0, 0, 76, 76, 114, 121, 137, 137, 156, 156, 170, 170, 197, 201, 201, 230, 230, 245, 345, 345, 361, 375, 375, 404, 425, 425, 426, 429, 429, 441, 735, 735, 762, 762, 800, 811, 904, 908], "ζ = 3/4*": [28, 28, 35, 70, 70, 109, 117, 124, 124, 158, 158, 186, 186, 200, 202, 202, 226, 226, 245, 337, 337, 361, 381, 381, 404, 425, 425, 427, 428, 428, 441, 735, 735, 762, 762, 800, 811, 904, 908], "ζ = 3/2": [51, 51, 54, 55, 55, 97, 116, 116, 116, 158, 158, 197, 197, 202, 212, 212, 214, 214, 245, 330, 330, 360, 386, 386, 404, 426, 426, 426, 426, 428, 441, 736, 736, 762, 762, 800, 811, 903, 908]}}, "density_of_states": {"bin_width_cm-1": 50, "percent_of_modes": [1, 12, 10, 14, 12, 2, 6, 10, 8, 5, 0, 0, 0, 0, 2, 10, 3, 5, 0]}, "mean_frequency_cm-1": 359, "mean_frequency_by_element_cm-1": {"Ba": 76, "Zn": 175, "As": 329, "O": 448}, "debye_temperature_of_the_mean_frequency_K": 689, "widest_gap_cm-1": 254, "branch_groups": [{"branches": 19, "range_cm-1": [0, 253], "kinetic_energy_percent": {"O": 36, "Zn": 29, "As": 19, "Ba": 16}}, {"branches": 12, "range_cm-1": [276, 481], "kinetic_energy_percent": {"O": 86}}, {"branches": 6, "range_cm-1": [735, 836], "kinetic_energy_percent": {"O": 86, "As": 14}}, {"branches": 2, "range_cm-1": [865, 908], "kinetic_energy_percent": {"O": 82, "As": 18}}], "zero_point_energy_meV_per_atom": 66.8, "vibrational_free_energy_meV_per_atom": {"50 K": 66, "100 K": 64, "200 K": 53, "298 K": 34, "600 K": -60, "1000 K": -239}, "vibrational_entropy_J_per_K_mol_atoms": {"50 K": 2.0, "100 K": 6.5, "200 K": 15.0, "298 K": 21.9, "600 K": 36.8, "1000 K": 48.8}, "isochoric_heat_capacity_J_per_K_mol_atoms": {"50 K": 4.0, "100 K": 9.2, "200 K": 15.6, "298 K": 19.0, "600 K": 22.9, "1000 K": 24.1}, "isochoric_specific_heat_at_298_K_J_per_g_K": 0.451, "mean_on_site_force_constant_N_per_m": {"Ba": 58, "Zn": 145, "As": 772, "O": 246}, "rms_displacement_along_one_axis_at_298_K_Å": {"Ba": 0.109, "Zn": 0.089, "As": 0.074, "O": 0.097}, "rms_displacement_along_one_axis_at_0_K_Å": {"Ba": 0.042, "Zn": 0.043, "As": 0.035, "O": 0.059}, "rms_displacement_by_axis_at_298_K_Å": {"Ba": {"c": 0.116, "perpendicular to c": 0.105}, "Zn": {"c": 0.107, "perpendicular to c": 0.078}, "As": {"c": 0.085, "perpendicular to c": 0.068}, "O": {"c": 0.109, "perpendicular to c": 0.091}}}, "ground_state": {"method": "r²SCAN", "program": "dft", "energy_above_hull_meV_per_atom": 13, "magnetic_order": "none"}, "notes_on_the_results": {"notes": ["The zone's boundary is listed only where a wave doubles the cell. The softest mode there has 40% of its kinetic energy on Zn, 31% on As and 28% on O, and moves the atoms mostly perpendicular to c.", "The remaining notes are on the crystal's structure and ground state.", "The crystal lies 13 meV per atom above another structure of this formula, a measured one (COD 9004481) in space group P2_1/c."]}, "run_times": {"this_property": ["r²SCAN single point, 15 runs (13 atoms, 128 k-points): 21 to 57 s each on 4 vCPUs (Intel Xeon), summing to 11 min.", "r²SCAN single point, 49 runs (26 atoms, 64 k-points): 9 to 34 s each on 16 vCPUs, summing to 13 min.", "r²SCAN DFPT permittivity and Born charges with their ground state (13 atoms, 64 k-points, further k-points of its own for the field's response): 15 s on 16 vCPUs (Intel Xeon).", "phonopy, phonon spectrum and thermal properties from given force constants (13 atoms): 6 s on 4 vCPUs (AMD EPYC).", "phonopy, phonon density of states from given force constants (13 atoms): 8 s on 4 vCPUs (Intel Xeon).", "phonopy, phonon dispersion from given force constants (13 atoms): 2 s on 4 vCPUs (AMD EPYC).", "Together these used 4.3 vCPU-hours."]}}